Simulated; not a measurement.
{"formula": "Ba3SrIrO6", "space_group": "R-3c", "property": "surface energy and band edges", "of": {"face": "(1 0 -1 1)", "terminations": ["half a plane of Ba, with O at 0.25 Å beneath it as cut", "half a plane of Ba, with O at 0.80 Å beneath it as cut"]}, "method": {"name": "r²SCAN on a slab, with HSE06 for the band edges that are marked so", "program": "dft", "known_error": "Magnets with a gap are untested, and on ten faces of other crystals ionisation energies were on average 0.8 eV too low in r²SCAN and 0.4 eV off in HSE06, and up to 1.7 and 1.1 too low."}, "notes": ["The slab was started in the crystal's magnetic order, and no other was tried at the face.", "The moments are sizes, for each element's outermost atoms, however deep those lie. Each is within a sphere whose radius is about 0.4 of its atom's shortest bond, so a change in that bond at the face changes the value by that alone.", "The cut leaves half of one plane on each side, and a face that ends in a whole plane can have very different values.", "The cut breaks 19.5 Ba–O (2.73 to 2.91 Å), 3.9 Sr–O (2.48 Å) and 2.0 Ir–O (2.11 Å) bonds per nm², for the two new faces together.", "The slab's two sides differ, so its energy and stress are their means, and any pair of numbers is in the order of the terminations.", "The slab's atoms weren't shaken in DFT, so any distortion that orders the orbitals at the face may have been missed. In our tests with a U on six faces whose ions have a choice of orbitals, shaking lowered two surface energies, by 12 and 23%.", "The slab is bare and stoichiometric. A learned potential (PET-OMat) chose its cut and starting positions, from which r²SCAN relaxed it, with its middle held. A reconstruction may have been missed.", "The values leave out spin–orbit coupling.", "The remaining notes are on the crystal's structure and ground state.", "The magnetic orders were compared without spin–orbit coupling, which is strong on Ir, and can change which is lowest.", "r²SCAN can choose the wrong magnetic order, or give one to a crystal that really has none."], "caution": "Some of these results are doubtful; see the notes after them.", "values": {"mean_surface_energy_J_per_m2": 1.13, "ionisation_energy_eV": [3.52, 1.43], "electron_affinity_eV": [3.34, 1.26], "ionisation_energy_hse06_eV": [4.18, 2.05], "electron_affinity_hse06_eV": [2.8, 0.68], "mean_tensile_surface_stress_averaged_over_directions_N_per_m": -0.1, "outer_atoms_move_out_from_slab_middle_A": [{"Ba": -0.23}, {"Ba": -0.34}], "moment_within_spheres_of_topmost_atoms_μB": [{"Ir": 0.7}, {"Ir": 0.01}], "their_moment_within_spheres_in_the_crystal_μB": [{"Ir": 0.47}, {"Ir": 0.47}]}, "structure": {"cell": {"a": 10.271, "c": 12.127}, "sites": [["Ba", "18e", 0.3638, 0, 0.25], ["Sr", "6a", 0, 0, 0.25], ["Ir", "6b", 0, 0, 0], ["O", "36f", 0.0198, 0.1721, 0.4]], "relaxed_in": "r²SCAN", "starting_structure": "a guess, made by putting other elements into another crystal's structure, and relaxing or resizing it with learned potentials", "slab": {"atoms": 132, "thickness_A": 21.7, "surface_cell": {"a": 7.15, "b": 14.31, "gamma": 88.8}}}, "ground_state": {"method": "r²SCAN", "program": "dft", "energy_above_hull_meV_per_atom": 0, "magnetic_order": "ferromagnetic", "kind_of_order_is_decided_in_this_method": false}, "notes_on_the_results": {"notes": ["The ionisation energy lies outside the usual range, so it may be wrong.", "Another cut of this face gives 1.02 J/m², as the mean of its two sides.", "The remaining notes are on the crystal's structure and ground state.", "The magnetic order is undecided, since the lowest states are too close to rank with confidence.", "A distortion to a lower symmetry strains the crystal by up to 0.7% and shifts atoms by up to 0.04 Å, which is averaged out in the structure that is given.", "Without a U, the gap in r²SCAN of a compound with moments on an open d shell can be several times too narrow."]}, "run_times": {"this_property": ["The learned potential PET-OMat, first guess at the structure, which DFT may not use (22 atoms): 8 s on 4 vCPUs (AMD EPYC).", "The learned potential PET-OMat, screening and relaxations of candidate slabs, 4 runs: from 83 s (at most 96 atoms, 1 face) to 4.5 min (at most 96 atoms, 10 faces) on 16 vCPUs (AMD EPYC), summing to 9.8 min.", "r²SCAN relaxation in a fixed cell, 11 runs (spin-polarised, cell with vacuum): from 2.6 min (44 atoms, 12 k-points, 7 steps) to 36 min (132 atoms, 8 k-points, 9 steps) on 16 vCPUs (Intel Xeon), summing to 2.6 h.", "r²SCAN single point, 24 runs (spin-polarised): from 32 s (22 atoms, 81 k-points) to 20 min (132 atoms, 8 k-points, cell with vacuum) on 16 vCPUs, summing to 2.1 h.", "r²SCAN single point, 4 runs (spin-polarised, cell with vacuum): from 16 min (110 atoms, 36 k-points) to 50 min (132 atoms, 32 k-points) on 32 vCPUs (Intel Xeon), summing to 1.9 h.", "r²SCAN single point with band energies, 5 runs (spin-polarised): from 23 s (22 atoms, 48 k-points, bands at 1 k-point) to 31 min (132 atoms, 8 k-points, bands at 17 k-points, cell with vacuum) on 16 vCPUs (Intel Xeon), summing to 65 min.", "r²SCAN single point with band energies (22 atoms, 16 k-points, bands at 1 k-point, spin-polarised): 19 s on 4 vCPUs (Intel Xeon).", "r²SCAN single point with band energies (110 atoms, 36 k-points, bands at 14 k-points, spin-polarised, cell with vacuum): 28 min on 32 vCPUs (Intel Xeon).", "HSE06 single point with band energies (22 atoms, 16 k-points, bands at 2 k-points, spin-polarised): 92 s on 16 vCPUs (AMD EPYC).", "HSE06 single point, 4 runs (spin-polarised, cell with vacuum): from 9.3 min (44 atoms, 6 k-points) to 17 min (44 atoms, 9 k-points) on 16 vCPUs (Intel Xeon), summing to 53 min.", "HSE06 single point (88 atoms, 6 k-points, spin-polarised, cell with vacuum): 17 min on 32 vCPUs (Intel Xeon).", "Together these used 192 vCPU-hours.", "These runs were for 5 cuts of its faces together."]}}